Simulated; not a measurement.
{"formula": "RbNaSe", "space_group": "P4/nmm", "property": "refractive index and optical absorption", "method": {"name": "r²SCAN+rVV10 by independent particles, moved to HSE06's gap, without excitons, local fields, phonons or spin–orbit coupling", "program": "dft", "known_error": "In our tests on 54 crystals with direct gaps over 1.2 eV, it missed the refractive index measured below the gap by 3% on average, while Abbe numbers were about a quarter too high, and absorption near the edge was often only half the measured."}, "notes": ["The onsets share the error of HSE06's gap. In our tests on 150 semiconductors to which it gave 1 to 4 eV, HSE06 missed the measured gap by 0.3 eV on average, and was up to about 1 eV too narrow in ionic ones.", "The remaining notes are on the crystal's structure and ground state.", "The gap in r²SCAN+rVV10 is typically 20 to 30% too narrow, by our tests."], "caution": "Some of these results are doubtful; see the notes after them.", "structure": {"origin_choice": 2, "cell": {"a": 4.833, "c": 7.798}, "sites": [["Rb", "2c", 0.25, 0.25, 0.349], ["Na", "2a", 0.75, 0.25, 0], ["Se", "2c", 0.25, 0.25, 0.7911]], "relaxed_in": "r²SCAN+rVV10", "starting_structure": "a calculated one, made by putting other elements into a structure from the Materials Project or the Crystallography Open Database and relaxing it with the learned potential PET-OMat"}, "values": {"refractive_index_at_long_wavelengths": 1.93, "electronic_permittivity": 3.72, "refractive_index_at_589_nm": 2.02, "refractive_index_at_589_nm_by_polarisation": {"across c": 2.01, "along c": 2.04}, "birefringence_at_long_wavelengths": 0.026, "birefringence_at_589_nm": 0.029, "abbe_number": 12, "onset_of_direct_absorption_at_1_per_μm_eV": 3.06, "onset_above_band_gap_eV": 0.09, "onset_of_direct_absorption_at_10_per_μm_eV": 4.02, "direct_absorption_at_589_nm_per_μm": 0, "efficiency_of_an_ideal_solar_cell_0.5_μm_thick_by_direct_absorption_percent": 3.7}, "ground_state": {"method": "r²SCAN+rVV10", "program": "dft", "energy_above_hull_meV_per_atom": 0, "magnetic_order": "none"}, "notes_on_the_results": {"notes": ["Every transition is moved up by 0.40 eV, which makes the least direct gap 3.04 eV, as in HSE06. The band gap in HSE06 is 2.97 eV, and without phonons nothing is absorbed between the two.", "The transition across r²SCAN+rVV10's least direct gap, at Γ, is allowed: its Kane energy 2|p|²/m is 4.53 eV, as a mean over polarisations (6.8 across c and 0.00 along c). That is summed over the 2 transitions within about 0.03 eV of the lowest.", "Some polarisation reaches 1 per μm at 3.05 eV, and at 3.23 eV all of them do, a spread of 0.18 eV. By axis, it is first reached at 3.05 eV across c and 3.23 eV along c.", "Up to 10 eV, the mean ε₂, smoothed by 0.1 eV, has peaks of 7.3 at 5.3 eV and 6.2 at 6.4 eV.", "Sunlight (AM1.5G) offers 2.0 mA/cm² above the band gap of 2.97 eV, of which a film 500 nm thick on a mirror, with no reflection at its front, absorbs 1.5 by direct transitions. With only the radiative loss of a perfect absorber with that gap, a film's efficiency would be 3.7%.", "Spin–orbit coupling, which is left out, narrows the least direct gap by 0.13 eV, and may move the onsets by as much."]}, "run_times": {"this_property": ["HSE06 single point with band energies (6 atoms, 75 k-points, bands at 3 k-points): 7 s on 16 vCPUs (AMD EPYC).", "r²SCAN+rVV10 single point with independent-particle optics (6 atoms, 96 k-points, 48-point k-mesh for the optics, 67 bands, k·p interpolation between the k-points): 49 s on 4 vCPUs (Intel Xeon).", "r²SCAN+rVV10 single point with independent-particle optics (6 atoms, 96 k-points, 1 k-point for the optics, 14 empty bands): 17 s on 4 vCPUs (Intel Xeon).", "Together these used 6.3 vCPU-minutes."]}}